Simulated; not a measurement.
{"formula": "CaLa5Mg4", "space_group": "P4/mmm", "property": "relaxed structure and formation energy", "method": {"name": "r²SCAN", "program": "dft", "known_error": "On alloys and other crystals with few anions or none in our tests, it missed measured formation enthalpies by 0.05 eV per atom and volumes by 1.5% on average. Its competing phases and elements may have used any of our builds. Put on one zero, their energies agreed within 0.13 meV per atom in nine of ten, but about one magnetic run in fifty ended in another state."}, "notes": ["The hull is built from a list of measured and predicted phases of these elements, in the same method. Most of those were relaxed by a learned potential and then loosely by DFT, which in a few left the potential's cell as it was.", "The states at the Fermi level are averaged over about 0.1 eV.", "A label such as La1 counts that element's sites, in the structure's order.", "The formation energy is relative to fcc Ca, double hcp La and hcp Mg.", "Our list of phases has no other structure of this formula, so none was compared."], "caution": "Some of these results are doubtful; see the notes after them.", "structure": {"cell": {"a": 3.991, "c": 20.997}, "sites": [["Ca", "1a", 0, 0, 0], ["La", "1d", 0.5, 0.5, 0.5], ["La", "2h", 0.5, 0.5, 0.1248], ["La", "2h", 0.5, 0.5, 0.3104], ["Mg", "2g", 0, 0, 0.2163], ["Mg", "2g", 0, 0, 0.4051]], "relaxed_in": "r²SCAN", "before_relaxation": {"source": "a calculated one from the Alexandria database", "space_group": "P4/mmm", "cell": {"a": 3.983, "c": 20.718}, "sites": [["Ca", "1a", 0, 0, 0], ["La", "1d", 0.5, 0.5, 0.5], ["La", "2h", 0.5, 0.5, 0.1234], ["La", "2h", 0.5, 0.5, 0.3094], ["Mg", "2g", 0, 0, 0.2152], ["Mg", "2g", 0, 0, 0.4046]]}}, "values": {"formation_energy_eV_per_atom": -0.087, "energy_above_hull_meV_per_atom": 16, "cohesive_energy_eV_per_atom": 2.94, "band_gap_eV": 0.0, "states_at_fermi_level_per_eV_per_atom": 0.84, "unenhanced_sommerfeld_coefficient_mJ_per_K2_per_mol_of_atoms": 1.98, "density_g_per_cm3": 4.13, "volume_Å3_per_atom": 33.45, "magnetic_order": "antiferromagnetic", "kind_of_order_is_decided_in_this_method": true, "net_moment_μB_per_formula_unit": 0.0, "dimensions_of_bonding": 3, "is_polar": false, "nearest_neighbours_Å": {"La–Mg": 3.41, "Ca–La": 3.85}, "neighbours": {"Ca": "8 La at 3.85 Å and 4 Ca at 3.99 Å", "La1": "8 Mg at 3.45 Å and 6 La (2 at 3.98 and 4 at 3.99 Å)", "La2": "4 Mg at 3.41 Å, 4 Ca at 3.85 Å and 5 La (1 at 3.90 and 4 at 3.99 Å)", "La3": "8 Mg at 3.45 Å and 6 La (1 at 3.90, 1 at 3.98 and 4 at 3.99 Å)", "Mg1": "8 La (4 at 3.41 and 4 at 3.45 Å) [cube]", "Mg2": "8 La at 3.45 Å"}, "shortest_distances_of_other_pairs_Å": {"Mg–Mg": 3.96}, "lowest_mixture_of_other_formulas": [{"formula": "CaLaMg2", "space_group": "Fm-3m", "share_of_atoms": 0.4, "formation_energy_eV_per_atom": -0.12, "structure_is_from": "the Materials Project"}, {"formula": "La4Mg", "space_group": "I4/mmm", "share_of_atoms": 0.333, "formation_energy_eV_per_atom": -0.065, "structure_is_from": "the Materials Project"}, {"formula": "LaMg", "space_group": "Pm-3m", "share_of_atoms": 0.267, "formation_energy_eV_per_atom": -0.125, "structure_is_from": "the Materials Project"}], "energy_above_that_mixture_meV_per_atom": 16}, "notes_on_the_results": {"notes": ["DFT reaches this structure both by itself and after a learned potential has taken the relaxation's first steps. No distortion of lower symmetry was looked for, except any that an order of spins or orbitals brings, so the crystal may be unstable against one.", "The relaxed crystal is itself among the listed phases, one from Alexandria.", "Only some starts reach its moments, and DFT often gives such a metal moments that the real one lacks, so this one's may not be real."]}, "run_times": {"relaxation_and_ground_state": ["The learned potential PET-MAD, first guess at the structure, which DFT may not use (10 atoms): 10 s on 4 vCPUs (Intel Xeon).", "r²SCAN single point, 17 runs (10 atoms): from 9 s (100 k-points, light settings) to 44 s (98 k-points, spin-polarised, light settings) on 4 vCPUs (AMD EPYC), summing to 6.0 min.", "r²SCAN single point, 11 runs (spin-polarised): from 10 s (20 atoms, 50 k-points, light settings) to 63 s (20 atoms, 144 k-points) on 16 vCPUs (AMD EPYC), summing to 4.7 min.", "r²SCAN relaxation, 6 runs: from 8 s (10 atoms, 128 k-points, 2 steps) to 2.5 min (20 atoms, 144 k-points, spin-polarised, 5 steps) on 16 vCPUs (AMD EPYC), summing to 5.7 min.", "r²SCAN single point with band energies (20 atoms, 144 k-points, bands at 65 k-points, spin-polarised): 1.9 min on 16 vCPUs (AMD EPYC).", "Together these used 3.7 vCPU-hours."]}}